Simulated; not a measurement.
{"material": "amorphous SiO₂/largely crystalline HfO₂ with an oxide layer of 50% La and 50% Mo", "family": "dipole layers between amorphous silica and largely crystalline hafnia", "design": {"dopant": "La", "codopant": "Mo", "share": 50}, "added_cations_1e14_per_cm2": {"La": 3.63, "Mo": 3.63}, "method": "Learned potentials made this structure. NEP89 quenched the two films, and PET-MAD relaxed them, and then, with every mass set to 25 u, melted the middle of the stack at 5000 K, held it at 3200 K for 4.5 ps, cooled it to 1400 K in 9 ps and then to 100 K, and relaxed it. r²SCAN at 500 eV (PAW, Γ point, dipole correction) then relaxed it for up to 12 steps, towards 0.12 eV/Å. Atoms tagged 0 stayed where the potentials put them, and those tagged 2 moved as one body. The undoped stacks' and crystalline oxides' values were calculated beforehand in the DFT code, with the same PAW files. A threshold shift is the vacuum step of a blank, which is the same stack with a layer of HfO₂, less this stack's.", "check_against_measurements": "This method missed its check: for six elements, differences between mean shifts were 0.32 V off, where 0.25 was allowed and predicting no change gives 0.44. That supports a large change's direction, and not its size. The other quantities are unchecked. No measured shift was compared for Mo.", "limits": "There is no silicon channel, gate metal or fixed charge, and the layer was put at the interface by hand. The potentials have no explicit long-range electrostatics. PET-MAD's energies favour large dipoles more than r²SCAN's do, so it probably exaggerates differences between layers. The slab's free faces can set its gap. The melt's height is fixed by an assumed volume for each oxide, which the added thickness mostly repeats.", "note": "This is one small glass. Its step scatters from glass to glass by 0.6 to 1.2 V, depending on the layer, so only the mean of many is a prediction. A state's shares are as the DFT code divides it among the atoms, and another division would give other shares.", "zero_of_the_shifts": "The blank only adds HfO₂ to HfO₂, which should shift nothing, yet its vacuum step lies 0.26 ± 0.05 V from that of the stack with no layer, for an unknown cause. So the zero of these shifts is unsure by about that much, and those from the blank were mostly more negative than the measured ones.", "threshold_shift_of_all_cells_V": {"mean": -0.446, "standard_error": 0.066, "cells": 127, "mean_from_the_stack_with_no_layer": -0.179}, "r2SCAN": {"vacuum_step_hafnia_less_silica_eV": -2.159, "slab_gap_eV": 1.697, "highest_filled_state_shares": {"Si": 0.03, "O": 0.95, "Hf": 0.0, "Mo": 0.01, "La": 0.01}, "lowest_empty_state_shares": {"Si": 0.0, "O": 0.41, "Hf": 0.04, "Mo": 0.55, "La": 0.0}, "threshold_shift_V": 0.138, "largest_force_left_eV_per_angstrom": 0.107, "dopants": {"La": {"effective_coordination_number": 5.41, "oxygen_bond_angstrom": 2.435, "share_of_its_oxygens_on_Si": 0.3, "share_of_its_oxygens_on_Hf": 0.7}, "Mo": {"effective_coordination_number": 4.21, "oxygen_bond_angstrom": 1.802, "share_of_its_oxygens_on_Si": 0.24, "share_of_its_oxygens_on_Hf": 0.53}}, "Si_O_Si_bridges": 43, "oxygens_on_one_Si": 11, "O_O_bonds": 0}, "structure_from_the_learned_potentials": {"cell_angstrom": [10.5, 10.5, 30.0], "elements": "Si O O Si O O Si O O O O O O O O O O O Si Si O Si O O O O Si Si O O Si O O Si Si O Si O Si Si O O O O Si Si O O O O O O O Si Si O O O Si Si Si O O Si O O O Si O O O Si O Hf Hf O Hf O O O Hf O O Hf O O O O O O Hf Hf Hf O O O O Hf O Hf Hf O O Hf Hf O O Hf O Hf Hf O Hf O Hf O Hf O O O O O Hf O O Hf O O O Hf O O O O O O O O O O O Hf O Hf O O O Mo La O La O Mo O O O O Mo O O O O O O Mo La La O O O", "tags": "11011001011100100110111101100100010001010000011110010010001101101000101011122212211221222112121122221112122112222112111122112212112121122122111211111111111111111111111111", "positions_angstrom": [[3.924, 9.907, 11.34], [3.569, 6.72, 9.656], [6.627, 9.704, 5.295], [1.08, 0.883, 11.288], [8.352, 6.475, 11.467], [6.718, 4.893, 7.489], [4.509, 2.993, 8.202], [5.888, 2.924, 9.051], [7.6, 8.615, 7.587], [9.758, 2.142, 19.198], [5.416, 6.375, 11.555], [7.862, 0.022, 13.206], [5.556, 5.339, 5.152], [1.045, 4.351, 5.813], [4.21, 9.842, 9.757], [8.348, 3.036, 8.152], [1.243, 9.675, 5.426], [7.491, 4.687, 10.054], [8.791, 5.643, 10.096], [0.204, 8.68, 6.202], [3.669, 8.367, 11.797], [6.438, 9.717, 13.075], [2.661, 0.33, 11.694], [8.781, 6.701, 8.883], [4.457, 6.346, 7.271], [1.592, 2.301, 12.414], [3.851, 6.833, 11.248], [7.862, 9.688, 6.372], [9.864, 2.401, 6.115], [10.075, 4.69, 10.06], [4.021, 10.445, 8.312], [7.293, 3.114, 5.704], [2.915, 6.08, 5.179], [0.63, 3.459, 9.711], [3.371, 5.82, 8.334], [4.822, 3.277, 6.623], [7.117, 3.914, 8.733], [9.062, 9.222, 9.7], [1.555, 5.878, 6.068], [6.818, 7.194, 11.446], [3.652, 4.265, 8.752], [3.831, 10.454, 5.191], [1.917, 5.953, 7.65], [3.85, 1.557, 8.401], [6.113, 4.17, 6.15], [9.449, 10.395, 13.495], [6.765, 7.963, 10.017], [0.569, 7.745, 10.417], [5.669, 9.64, 14.491], [1.891, 1.73, 6.044], [5.171, 9.845, 7.33], [1.929, 4.059, 10.506], [8.015, 0.734, 6.861], [0.844, 2.901, 6.549], [6.014, 2.441, 17.458], [9.223, 9.119, 5.694], [2.683, 10.059, 7.476], [0.941, 3.118, 8.162], [0.191, 9.018, 9.472], [8.044, 8.168, 9.036], [2.395, 0.167, 5.99], [2.681, 6.064, 12.033], [5.35, 10.358, 12.038], [8.362, 2.306, 6.682], [0.99, 10.297, 10.006], [4.749, 7.971, 5.273], [0.517, 7.113, 5.811], [4.431, 6.442, 5.657], [5.413, 0.993, 16.888], [0.293, 8.938, 7.81], [0.29, 2.075, 10.41], [5.069, 9.499, 5.731], [2.155, 2.536, 19.168], [0.751, 1.99, 20.549], [3.694, 7.054, 19.416], [3.677, 9.106, 23.029], [4.794, 7.358, 23.317], [6.159, 0.355, 24.79], [9.078, 5.642, 13.936], [3.675, 5.611, 23.029], [4.792, 0.356, 23.315], [2.707, 5.185, 19.84], [7.404, 7.384, 20.55], [7.458, 9.1, 24.418], [3.677, 2.108, 23.027], [2.797, 6.405, 17.613], [8.927, 5.604, 23.029], [6.203, 2.1, 22.831], [8.602, 0.35, 24.84], [7.087, 6.441, 15.693], [3.264, 7.368, 15.955], [2.209, 9.105, 24.422], [9.105, 3.962, 18.267], [3.353, 3.858, 24.841], [0.973, 4.765, 13.365], [8.092, 5.862, 17.998], [8.602, 3.849, 24.839], [4.791, 3.859, 23.315], [8.606, 7.352, 24.846], [7.454, 2.1, 24.416], [0.751, 9.204, 20.735], [4.06, 5.94, 14.943], [6.62, 4.204, 13.964], [2.206, 2.107, 24.417], [1.019, 5.69, 20.771], [0.91, 3.857, 24.791], [8.928, 9.1, 23.029], [9.0, 7.242, 19.413], [5.928, 3.724, 16.494], [10.046, 7.352, 23.321], [10.042, 3.852, 23.316], [0.957, 9.095, 22.838], [7.457, 5.601, 24.418], [10.111, 0.363, 21.239], [6.054, 9.112, 20.644], [3.358, 7.359, 24.848], [4.55, 3.941, 14.966], [5.201, 2.494, 18.867], [1.602, 7.942, 14.885], [5.044, 0.319, 21.134], [6.205, 9.098, 22.834], [6.165, 7.352, 24.791], [2.254, 4.177, 17.97], [1.953, 0.194, 20.271], [6.16, 3.855, 24.79], [2.206, 5.607, 24.421], [2.06, 7.655, 20.361], [0.953, 2.1, 22.833], [0.196, 3.857, 21.197], [4.338, 0.303, 15.305], [6.204, 5.602, 22.833], [7.785, 4.296, 20.058], [0.954, 5.601, 22.836], [4.626, 8.873, 19.214], [10.22, 5.643, 19.263], [3.352, 0.358, 24.84], [8.926, 2.099, 23.026], [5.592, 6.118, 18.786], [0.915, 7.351, 24.796], [0.911, 0.357, 24.791], [7.344, 10.342, 19.751], [6.316, 5.481, 20.728], [0.416, 4.004, 17.474], [10.042, 0.351, 23.316], [10.372, 0.382, 12.293], [3.797, 3.913, 13.006], [10.104, 8.903, 13.866], [7.882, 4.936, 14.934], [6.846, 2.117, 20.576], [8.677, 3.934, 16.158], [3.732, 0.63, 18.905], [10.006, 8.937, 19.154], [0.968, 9.701, 15.233], [9.9, 0.479, 14.97], [10.163, 7.323, 21.209], [4.887, 7.162, 21.154], [5.166, 7.707, 16.753], [2.168, 3.978, 12.356], [6.894, 8.214, 12.682], [3.202, 3.576, 16.412], [7.591, 2.287, 17.92], [7.627, 8.353, 17.891], [4.517, 1.996, 14.484], [0.588, 9.875, 16.924], [6.626, 6.97, 17.407], [0.506, 7.019, 12.541], [8.888, 0.229, 17.992], [3.211, 9.437, 16.422], [2.174, 0.278, 14.574], [5.233, 3.935, 21.227]]}, "structure_after_r2SCAN": {"cell_angstrom": [10.5, 10.5, 30.0], "elements": "Si O O Si O O Si O O O O O O O O O O O Si Si O Si O O O O Si Si O O Si O O Si Si O Si O Si Si O O O O Si Si O O O O O O O Si Si O O O Si Si Si O O Si O O O Si O O O Si O Hf Hf O Hf O O O Hf O O Hf O O O O O O Hf Hf Hf O O O O Hf O Hf Hf O O Hf Hf O O Hf O Hf Hf O Hf O Hf O Hf O O O O O Hf O O Hf O O O Hf O O O O O O O O O O O Hf O Hf O O O Mo La O La O Mo O O O O Mo O O O O O O Mo La La O O O", "tags": "11011001011100100110111101100100010001010000011110010010001101101000101011122212211221222112121122221112122112222112111122112212112121122122111211111111111111111111111111", "positions_angstrom": [[3.929, 9.882, 11.341], [3.551, 6.708, 9.666], [6.627, 9.704, 5.295], [1.1, 0.865, 11.249], [8.368, 6.456, 11.497], [6.718, 4.893, 7.489], [4.509, 2.993, 8.202], [5.882, 2.939, 9.063], [7.6, 8.615, 7.587], [9.778, 1.985, 19.682], [5.429, 6.348, 11.533], [7.887, -0.053, 13.149], [5.556, 5.339, 5.152], [1.045, 4.351, 5.813], [4.238, 9.849, 9.762], [8.348, 3.036, 8.152], [1.243, 9.675, 5.426], [7.522, 4.678, 10.053], [8.816, 5.637, 10.111], [0.204, 8.68, 6.202], [3.645, 8.338, 11.784], [6.432, 9.683, 13.116], [2.667, 0.314, 11.688], [8.797, 6.716, 8.916], [4.457, 6.346, 7.271], [1.567, 2.251, 12.475], [3.863, 6.801, 11.251], [7.862, 9.688, 6.372], [9.864, 2.401, 6.115], [10.128, 4.709, 10.067], [4.021, 10.445, 8.312], [7.293, 3.114, 5.704], [2.915, 6.08, 5.179], [0.68, 3.463, 9.73], [3.371, 5.82, 8.334], [4.822, 3.277, 6.623], [7.117, 3.914, 8.733], [9.083, 9.243, 9.697], [1.555, 5.878, 6.068], [6.831, 7.178, 11.469], [3.652, 4.265, 8.752], [3.831, 10.454, 5.191], [1.917, 5.953, 7.65], [3.85, 1.557, 8.401], [6.113, 4.17, 6.15], [9.476, 10.312, 13.404], [6.803, 7.987, 10.062], [0.59, 7.782, 10.423], [5.739, 9.694, 14.575], [1.891, 1.73, 6.044], [5.171, 9.845, 7.33], [1.982, 3.991, 10.582], [8.015, 0.734, 6.861], [0.844, 2.901, 6.549], [6.07, 2.33, 17.814], [9.223, 9.119, 5.694], [2.683, 10.059, 7.476], [0.941, 3.118, 8.162], [0.207, 9.043, 9.455], [8.058, 8.184, 9.043], [2.395, 0.167, 5.99], [2.737, 6.0, 12.078], [5.334, 10.314, 12.09], [8.362, 2.306, 6.682], [1.038, 10.322, 9.932], [4.749, 7.971, 5.273], [0.517, 7.113, 5.811], [4.431, 6.442, 5.657], [5.611, 0.885, 17.152], [0.293, 8.938, 7.81], [0.298, 2.083, 10.425], [5.069, 9.499, 5.731], [2.168, 2.408, 19.572], [0.817, 1.837, 20.97], [3.748, 6.909, 19.894], [3.782, 8.94, 23.511], [4.9, 7.191, 23.8], [6.265, 0.188, 25.273], [8.939, 5.494, 14.132], [3.781, 5.445, 23.512], [4.898, 0.19, 23.798], [2.778, 5.048, 20.286], [7.512, 7.225, 21.046], [7.563, 8.934, 24.901], [3.782, 1.942, 23.51], [2.739, 6.452, 18.11], [9.033, 5.437, 23.512], [6.309, 1.934, 23.314], [8.707, 0.184, 25.323], [7.232, 6.406, 16.14], [3.202, 7.39, 16.444], [2.315, 8.938, 24.905], [9.1, 3.802, 18.644], [3.458, 3.692, 25.324], [0.837, 4.752, 13.282], [8.154, 5.721, 18.463], [8.707, 3.683, 25.322], [4.897, 3.693, 23.798], [8.712, 7.186, 25.329], [7.56, 1.934, 24.899], [0.84, 9.04, 21.194], [3.88, 5.939, 15.398], [6.437, 4.189, 14.401], [2.312, 1.94, 24.9], [1.098, 5.535, 21.25], [1.016, 3.691, 25.274], [9.034, 8.934, 23.511], [9.088, 7.058, 19.879], [5.882, 3.643, 16.91], [10.151, 7.186, 23.803], [10.147, 3.686, 23.799], [1.063, 8.929, 23.321], [7.562, 5.435, 24.901], [10.228, 0.19, 21.716], [6.097, 8.955, 21.134], [3.464, 7.193, 25.331], [4.453, 3.93, 15.377], [5.247, 2.253, 19.226], [1.501, 7.972, 15.358], [5.132, 0.144, 21.642], [6.311, 8.932, 23.317], [6.27, 7.186, 25.274], [2.182, 4.093, 18.441], [1.995, 0.001, 20.567], [6.266, 3.689, 25.272], [2.312, 5.441, 24.904], [2.167, 7.486, 20.936], [1.059, 1.934, 23.316], [0.298, 3.691, 21.672], [4.442, 0.217, 15.621], [6.31, 5.436, 23.316], [7.842, 4.162, 20.513], [1.06, 5.434, 23.318], [4.677, 8.728, 19.693], [10.356, 5.479, 19.691], [3.458, 0.192, 25.323], [9.032, 1.933, 23.508], [5.65, 5.96, 19.27], [1.021, 7.185, 25.279], [1.016, 0.19, 25.274], [7.405, 10.186, 20.264], [6.402, 5.348, 21.207], [0.379, 3.758, 17.86], [10.148, 0.185, 23.799], [10.394, 0.264, 12.194], [3.634, 3.9, 13.412], [10.122, 8.84, 13.872], [7.819, 4.884, 15.255], [6.811, 1.979, 21.009], [8.651, 3.936, 16.498], [3.758, 0.4, 19.125], [10.12, 8.737, 19.575], [0.805, 9.712, 15.389], [9.953, 0.495, 14.822], [10.233, 7.149, 21.674], [4.978, 7.02, 21.635], [5.188, 7.482, 17.206], [2.143, 3.928, 12.467], [6.835, 8.158, 12.744], [3.196, 3.618, 16.922], [7.652, 2.216, 18.304], [7.621, 8.208, 18.405], [4.308, 1.988, 14.987], [0.372, 9.929, 17.068], [6.664, 6.812, 17.873], [0.578, 7.022, 12.498], [8.895, 0.067, 18.56], [3.5, 9.453, 16.954], [2.25, 0.076, 14.951], [5.312, 3.793, 21.697]]}, "run_times": ["melt and quench of 2 cells with the learned potential PET-MAD, 64 runs (170 atoms): 2,538 to 6,444 s each on 4 vCPUs (AMD EPYC, Intel Xeon).", "r²SCAN relaxation, 128 runs (170 atoms): 143 to 1,009 s each on 16 vCPUs (AMD EPYC, Intel Xeon).", "HSE06 single point, 4 runs (170 atoms): 505 to 1,265 s each on 16 vCPUs (AMD EPYC, Intel Xeon)."]}